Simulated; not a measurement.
{"formula": "RbLuSe2", "space_group": "R-3m", "property": "lattice thermal conductivity", "of": {"temperature_K": 300}, "method": {"name": "the phonons' Boltzmann equation with three-phonon, four-phonon and isotope scattering, and wave-like tunnelling between branches, on forces from r²SCAN+rVV10", "program": "The DFT code, phono3py 4.13 and FourPhonon 1.3, with our own scripts for the force constants", "known_error": "In our test of r²SCAN near 300 K on 44 crystals that are bonded in three dimensions, it lay typically 13% above single crystals' measured values and 50% above polycrystals', and one in ten was off by a factor of 2."}, "notes": ["The conductivity is a mean over directions, for the perfect lattice as it is at 0 K, whether or not that survives to this temperature.", "The force constants were fitted to the forces in 108 randomly displaced supercells, with Born charges found by perturbation theory with r²SCAN.", "The strongest bonds set the cubic forces' share, which says little of a loosely held atom.", "The carriers' medians are weighted by the heat that each mode carries, and that of the free path needn't be the product of the other two. These medians follow whichever modes still carry the heat, so more scattering can raise them.", "Branches are counted from the lowest at each wavevector.", "The phonons' mesh has 3,969 wavevectors, and a listed mode's share of the heat is that of all its equivalent wavevectors together. The modes nearest Γ also stand for the longer waves that the mesh misses, so their shares, and those of the lowest frequencies, depend on the mesh.", "Tunnelling between branches is in the conductivity, and is left out of the shares of the heat and of the medians.", "The grains' walls are taken to scatter every phonon. The values by axis within one grain include tunnelling.", "Wavevectors q are in the reciprocal axes of the conventional cell.", "The remaining notes are on the crystal's structure and ground state.", "The gap in r²SCAN+rVV10 is typically 20 to 30% too narrow, by our tests."], "caution": "Some of these results are doubtful; see the notes after them.", "structure": {"cell": {"a": 4.113, "c": 23.645}, "sites": [["Rb", "3a", 0, 0, 0], ["Lu", "3b", 0, 0, 0.5], ["Se", "6c", 0, 0, 0.2314]], "relaxed_in": "r²SCAN+rVV10", "starting_structure": "a measured one from the Crystallography Open Database"}, "values": {"conductivity_W_per_m_K": 3.4, "conductivity_by_axis_W_per_m_K": {"a": 4.0, "b": 4.0, "c": 2.4}, "isotopically_pure_conductivity_W_per_m_K": 3.5, "conductivity_in_100_nm_grains_W_per_m_K": 2.6, "conductivity_by_axis_within_one_100_nm_grain_W_per_m_K": {"a": 3.1, "b": 3.1, "c": 1.6}, "frequency_below_which_heat_is_carried_in_100_nm_grains_cm-1": {"50%": 57, "90%": 112}, "percent_of_heat_by_the_lowest_three_branches_in_100_nm_grains": 74, "lattice_thermal_diffusivity_mm2_per_s": 2.5, "isochoric_heat_capacity_MJ_per_m3_K": 1.39, "heat_carriers": {"median_free_path_nm": 20, "median_speed_km_per_s": 1.7, "median_lifetime_ps": 11, "percent_of_heat_capacity_that_carries_half_the_heat": 4.3}, "frequency_below_which_heat_is_carried_cm-1": {"50%": 51, "90%": 103}, "percent_of_heat_by_frequency_cm-1": {"0 to 20": 16, "20 to 40": 17, "40 to 60": 30, "60 to 80": 19, "80 to 100": 7, "100 to 120": 3, "120 to 140": 1, "140 to 160": 3, "over 160": 3}, "percent_of_heat_by_branch": {"1": 30, "2": 27, "3": 21, "4": 4, "5": 7, "6": 4, "7 to 12": 7}, "modes_that_carry_the_most_heat": [{"branch": 1, "at": "q = (0, 1/21, 1/3)", "equivalent_wavevectors": 6, "frequency_cm-1": 14, "speed_km_per_s": 2.2, "lifetime_ps": 170, "percent_of_heat": 2.3}, {"branch": 2, "at": "q = (1/21, 0, 1/3)", "equivalent_wavevectors": 6, "frequency_cm-1": 14, "speed_km_per_s": 2.2, "lifetime_ps": 160, "percent_of_heat": 2.0}, {"branch": 3, "at": "q = (1/21, 0, 0)", "equivalent_wavevectors": 6, "frequency_cm-1": 17, "speed_km_per_s": 3.9, "lifetime_ps": 45, "percent_of_heat": 1.9}, {"branch": 3, "at": "q = (0, 0, 1/3)", "equivalent_wavevectors": 2, "frequency_cm-1": 17, "speed_km_per_s": 3.6, "lifetime_ps": 120, "percent_of_heat": 1.8}, {"branch": 2, "at": "q = (1/21, 0, 0)", "equivalent_wavevectors": 6, "frequency_cm-1": 10, "speed_km_per_s": 2.4, "lifetime_ps": 90, "percent_of_heat": 1.4}, {"branch": 1, "at": "q = (1/21, 0, 1/3)", "equivalent_wavevectors": 6, "frequency_cm-1": 12, "speed_km_per_s": 1.7, "lifetime_ps": 140, "percent_of_heat": 1.1}, {"branch": 3, "at": "q = (0, 1/21, 1/3)", "equivalent_wavevectors": 6, "frequency_cm-1": 22, "speed_km_per_s": 3.4, "lifetime_ps": 32, "percent_of_heat": 1.0}, {"branch": 3, "at": "q = (2/21, 1/21, 0)", "equivalent_wavevectors": 12, "frequency_cm-1": 43, "speed_km_per_s": 3.5, "lifetime_ps": 19, "percent_of_heat": 0.9}], "heat_capacity_weighted_anharmonic_linewidth_percent_of_frequency": 1.2, "cubic_forces_at_classical_thermal_displacements_percent_of_harmonic": 20, "four_phonon_percent_of_heat_carrying_phonons_scattering": 8, "tunnelling_percent_of_conductivity": 2}, "ground_state": {"method": "r²SCAN+rVV10", "program": "dft", "energy_above_hull_meV_per_atom": 0, "magnetic_order": "none"}, "notes_on_the_results": {"notes": ["The conductivity would be 10% higher without four-phonon scattering, and 2% lower in the relaxation-time approximation.", "Our own correction for the longest sound waves, which phono3py's mesh samples poorly, gives 6% of the conductivity.", "By the fitted force constants, the lowest optical mode at Γ is 72 cm⁻¹, moving the atoms mostly perpendicular to c, with 75% of its kinetic energy on Rb and 23% on Lu; and the lowest mode of the waves that double the cell, at q = (0, 0, 3/2), is 34 cm⁻¹, moving the atoms mostly perpendicular to c, with 61% of its kinetic energy on Lu and 39% on Se. Under 40 cm⁻¹ the fit can be off by tens of cm⁻¹, and can hide a weak instability. A mode can be low because its atoms are heavy, so these shares needn't show which atom is held most loosely.", "A separate calculation of its harmonic spectrum, by frozen waves, found no imaginary mode at its own wavevectors."]}, "run_times": {"this_property": ["Drawing of randomly displaced supercells: 1 s on 4 vCPUs (Intel Xeon).", "r²SCAN+rVV10 single point, 60 runs: from 9 s (28 atoms, 8 k-points) to 33 s (32 atoms, 24 k-points) on 16 vCPUs (AMD EPYC), summing to 15 min.", "r²SCAN+rVV10 single point, 52 runs: from 15 s (16 atoms, 2×2×2 k-mesh) to 36 s (20 atoms, 16 k-points) on 4 vCPUs (AMD EPYC), summing to 22 min.", "r²SCAN DFPT permittivity and Born charges with their ground state (4 atoms, 100 k-points, further k-points of its own for the field's response): 40 s on 4 vCPUs (AMD EPYC).", "phono3py and FourPhonon, phonon Boltzmann transport with three-phonon scattering and randomly sampled four-phonon processes, after a fit of force constants to given forces (4 atoms, 3,969 three-phonon q-points): 4.1 min on 16 vCPUs (Intel Xeon).", "Together these used 6.7 vCPU-hours."]}}